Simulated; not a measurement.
{"formula": "RbAc2US6", "space_group": "R3", "property": "refractive index and optical absorption", "method": {"name": "r²SCAN+rVV10 by independent particles, moved to HSE06's gap, without excitons, local fields, phonons or spin–orbit coupling", "program": "dft", "known_error": "We have no test on magnets, and in our tests on 54 other crystals with direct gaps over 1.2 eV, it missed the refractive index measured below the gap by 3% on average."}, "notes": ["In a magnet one shift for all transitions is crude, and those within an ion's own shell, which colour many such crystals, are missing. With uranium, spin–orbit coupling could lower the edge by anything from almost nothing to about 1.2 eV, and no value from this spectrum is corrected for that. If p, d or f levels of uranium form a band edge, spin–orbit coupling mixes them, which can brighten a weak or forbidden transition, though not one that parity forbids, and can shrink the spread between polarisations. r²SCAN+rVV10 misplaces the f levels of uranium, so the transitions from or to them are unreliable.", "Spin–orbit coupling, which is left out, splits a partly filled f shell, and may change the gap and this spectrum markedly.", "The onsets share the error of HSE06's gap. We have no test on such magnets, and in our tests on four magnetic dioxides of actinides HSE06 missed the measured gap by 0.3 eV on average.", "Coordinates of k are in the reciprocal axes of the conventional cell.", "The remaining notes are on the crystal's structure and ground state.", "A partly filled 5f shell has several states in r²SCAN, and a calculation can end in one that is up to 0.1 eV per atom above the lowest, with another gap and another ranking of the magnetic orders.", "The ground state's moments on uranium are the spins alone, without the orbital moments that spin–orbit coupling brings. The real moments on uranium, and their order, may be quite different, or they may vanish.", "r²SCAN puts the filled 5f levels of uranium too high and the empty ones too low, so the real gap may be much wider than r²SCAN's.", "With spin–orbit coupling a gap in r²SCAN+rVV10 is usually too narrow, so it needn't be nearer the real one than the gap without.", "r²SCAN+rVV10 can choose the wrong magnetic order, or give one to a crystal that really has none."], "caution": "The crystal's structure or ground state is in some doubt; see the notes after the results.", "values": {"refractive_index_at_long_wavelengths": 2.2, "electronic_permittivity": 4.83, "refractive_index_at_589_nm": 2.31, "refractive_index_at_589_nm_by_polarisation": {"across c": 2.32, "along c": 2.3}, "birefringence_at_long_wavelengths": 0.02, "birefringence_at_589_nm": 0.019, "abbe_number": null, "onset_of_direct_absorption_at_1_per_μm_eV": 3.08, "onset_above_band_gap_eV": 0.43, "onset_of_direct_absorption_at_10_per_μm_eV": 3.44, "direct_absorption_at_589_nm_per_μm": 0, "efficiency_of_an_ideal_solar_cell_0.5_μm_thick_by_direct_absorption_percent": 4.3}, "structure": {"cell": {"a": 7.475, "c": 19.377}, "sites": [["Rb", "3a", 0, 0, 0], ["Ac", "3a", 0, 0, 0.2148], ["Ac", "3a", 0, 0, 0.7345], ["U", "3a", 0, 0, 0.5301], ["S", "9b", 0.0434, 0.3507, 0.1258], ["S", "9b", 0.0893, 0.7075, 0.2843]], "relaxed_in": "r²SCAN+rVV10", "starting_structure": "a calculated one from the Alexandria database"}, "ground_state": {"method": "r²SCAN+rVV10", "program": "dft", "energy_above_hull_meV_per_atom": 115, "magnetic_order": "ferromagnetic", "kind_of_order_is_decided_in_this_method": false}, "notes_on_the_results": {"notes": ["Every transition is moved up by 1.25 eV, which makes the least direct gap 2.65 eV, as in HSE06. That is also its band gap.", "The transition across r²SCAN+rVV10's least direct gap, at the zone-boundary point k = (0, 0, 1.5), is forbidden or nearly so: its Kane energy 2|p|²/m is under 0.01 eV. The first transition at that point whose mean Kane energy is 1 eV or more lies 2.75 eV higher.", "Direct absorption that is under 1 per μm, but can still matter in a thick piece, begins at the least direct gap of 2.65 eV.", "Some polarisation reaches 1 per μm at 3.06 eV, and at 3.21 eV all of them do, a spread of 0.14 eV. By axis, it is first reached at 3.21 eV across c and 3.06 eV along c. In between, the strongest absorption falls back to 0.36 per μm, at 3.16 eV.", "Up to 10 eV, the mean ε₂, smoothed by 0.1 eV, has peaks of 3.5 at 3.8 eV, 6.0 at 6.4 eV and 5.9 at 7.8 eV.", "The mean index rises by 0.1077 from 656 to 486 nm, for an Abbe number of 12.2, which doesn't count, since the crystal absorbs at or near those wavelengths.", "Sunlight (AM1.5G) offers 4.5 mA/cm² above the band gap of 2.65 eV, of which a film 500 nm thick on a mirror, with no reflection at its front, absorbs 2.0. With only the radiative loss of a perfect absorber with that gap, a film's efficiency would be 4.3%.", "The remaining notes are on the crystal's structure and ground state.", "The magnetic order is undecided, since the lowest states are too close to rank with confidence. The spins lie 7.5 Å or more apart and hardly couple, so they would be paramagnetic at all but the lowest temperatures."]}, "run_times": {"this_property": ["HSE06 single point with band energies, 2 runs (10 atoms, 3×3×3 k-mesh, bands at 5 k-points, spin-polarised): 5.3 to 5.6 min each on 32 vCPUs (Intel Xeon).", "PBEsol+U single point, 2 runs (10 atoms, 2×2×2 k-mesh, spin-polarised): 13 to 23 s each on 4 vCPUs (Intel Xeon).", "PBEsol+U search for the lowest filling of the orbitals (10 atoms, 2×2×2 k-mesh, spin-polarised, light settings): 2.5 min on 4 vCPUs (Intel Xeon).", "r²SCAN+rVV10 single point with independent-particle optics, 2 runs (10 atoms, 128 k-points, spin-polarised): 77 s (1 k-point for the optics, 53 empty bands) and 9.3 min (91 empty bands, k·p interpolation between the k-points) on 16 vCPUs (Intel Xeon).", "Together these used 8.8 vCPU-hours."]}}